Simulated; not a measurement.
{"material": "A free film of rutile (P4₂/mnm) GeO2 with (101) faces, 6 layers of cations thick, in a 2×1 cell, at its crystal's own lattice, with 2 × (O replaced by NH) on each face of the cell", "series": ["A free film of a compound in the phase rutile (P4₂/mnm) with (101) faces, 6 layers of cations thick, in a 2×1 cell, at its crystal's own lattice, with 2 × (O replaced by NH) on each face of the cell. What changes is the compound.", "A free film of rutile (P4₂/mnm) GeO2 with (101) faces, 6 layers of cations thick, in a 2×1 cell, at its crystal's own lattice, with both faces ended alike. What changes is the ending."], "method": "Plane-wave PAW DFT in VASP 6.6.1, with static nuclei and a 600 eV cutoff, on a neutral periodic film of Ge24O44N4H4 with 14 Å of vacuum and a dipole correction. It was cut from the crystal's r²SCAN+rVV10 structure (indexed on a cell of 4.404, 4.404 and 2.875 Å at 90.0°, 90.0° and 90.0°), with a face of 8.808 × 5.259 Å at 90.0°. Energies are on a 1×3 k-mesh that is shifted off Γ. Levels are on a 2×4 one with Γ, which can miss a band's edge, and so are HSE06's energies, as differences from r²SCAN+rVV10's. One-shot HSE06 is HSE06's energy and levels on r²SCAN+rVV10's orbitals, without self-consistency. There is no vibrational energy, substrate or electrode. The learned potential PET-MAD, with an electrostatic term of ours, relaxed 1286 arrangements of a face on 2 cuts of the crystal, with the inside held, and then 64 whole films. It also relaxed 3 starts made from the forms that like films take at another thickness or strain, in a smaller cell or in a like compound. With steps from PET-MAD, r²SCAN+rVV10 relaxed 6 structures, and this is the lowest that keeps the phase. The others ended +0.04, +0.05, +0.53, +0.54 and +0.56 eV from it. No larger cell was searched, and no other phase unless this film or a like one fell into it. Its cations were cut only as they can be in the face's smallest cell. Every atom was free, with no symmetry. The other functionals' values are single points on that structure and on its crystal's. By our own marks, a film keeps its phase if at most a twentieth of its middle layers' bonds break, as few are new, and as vectors they lie within 0.35 Å of the crystal's on average. A bond that moves by over 1.2 Å counts as broken.", "known_errors": ["We have no measured energy for this sort of ending.", "The crystals' ionisation energies in HSE06, one-shot or self-consistent, against 9 from photoemission on oxides and GaN: 7% off on average (our mark is 10%), and 3 are too large in size; the changes between them are 71% off (mark 50%), and 24 of 27 go the right way. This missed our marks.", "A search with twice the effort, from another seed, found a lower form, by over 0.02 J/m², in 3 of 34 films with an ending or moved ions that keep their phase. The largest gain was 0.09 J/m², or 8% of their mean surface energy.", "The records give the forms so found, but a film with no such start may have missed as much.", "With hydrogen on the faces, the levels depend on which of several nearly tied arrangements is lowest. In 33 of our first 94 watered films with several forms, those within 0.1 eV of each other differed by over 0.5 eV in the vacuum's step, and by up to 1.9 eV, or 30% of an ionisation energy.", "In PBEsol, Quantum ESPRESSO's energies for each area differ from VASP's by 1.1% on average, in 82 of our bare films.", "On average over the 15 of our bare GeO2 films that had both, one-shot HSE06 differs from self-consistent HSE06 by 0.5% in the energy for each area, +0.01 eV (+0.1%) in the ionisation energy and -0.02 eV (-0.6%) in the gap."], "thickness_at_the_crystal's_density_nm": 1.44, "r²SCAN+rVV10_phase": "Of the 72 bonds that its middle has as cut, it has broken 0, and it has made 0 new. As vectors they lie 0.07 Å from the crystal's. The coordination there is 6.0. So it keeps its phase.", "energies": {"about": "The film's energy over that of its crystal and the gases, for the area of its two faces, so it's their mean. The cell takes up 4 NH3 and gives off 4 H2O, as free molecules at 0 K.", "surface_energy_J_per_m2": {"r²SCAN+rVV10": 1.918, "r²SCAN": 1.641, "PBEsol": 1.397, "LDA": 1.707, "one-shot HSE06": 1.313, "spread_as_percent_of_the_main_value": 32}, "the_compound's_usual_phase": "rutile (P4₂/mnm)", "the_film's_energy_over_that_phase's_crystal_and_the_gases_meV_per_cation": {"r²SCAN+rVV10": 462.1, "r²SCAN": 395.4, "PBEsol": 336.6, "LDA": 411.2, "one-shot HSE06": 316.3}, "coverage": "4.32 × (O replaced by NH) per nm²", "energy_of_the_change_from_the_bare_film_eV": {"for": "each (O replaced by NH)", "r²SCAN+rVV10": -0.212, "r²SCAN": -0.218, "PBEsol": -0.304, "LDA": -0.343, "one-shot HSE06": -0.418, "methods_agree_on_the_sign": "yes"}}, "r²SCAN+rVV10_stress": {"about": "The film's stress beyond its crystal's, as the mean of its two faces. It's positive where a face would shrink, and x is along the cell's first axis.", "surface_stress_N_per_m": {"xx": -5.32, "yy": -2.1, "xy": -0.02}}, "levels_eV": {"the_top's_vacuum_over_the_bottom's": {"r²SCAN+rVV10": 0.0, "r²SCAN": 0.0, "PBEsol": 0.0, "LDA": 0.0}, "about_the_edges": "Against the vacuum beside each face. The film's own edges are its last filled and first empty levels, wherever in the film they lie. The crystal's edges are those of the bulk, placed by the mean potential at the middle layers' cations, so they leave out surface states and confinement.", "the_film's_own_edges": {"r²SCAN+rVV10": {"top": {"ionisation_energy": 6.72, "electron_affinity": 4.46}, "bottom": {"ionisation_energy": 6.72, "electron_affinity": 4.46}, "gap": 2.26}, "one-shot HSE06": {"top": {"ionisation_energy": 7.61, "electron_affinity": 4.13}, "bottom": {"ionisation_energy": 7.61, "electron_affinity": 4.13}, "gap": 3.48}}, "the_crystal's_edges": {"r²SCAN+rVV10": {"top": {"ionisation_energy": 7.32, "electron_affinity": 4.86}, "bottom": {"ionisation_energy": 7.32, "electron_affinity": 4.86}, "gap": 2.46}, "one-shot HSE06": {"top": {"ionisation_energy": 8.22, "electron_affinity": 4.54}, "bottom": {"ionisation_energy": 8.22, "electron_affinity": 4.54}, "gap": 3.68}}, "change_in_the_crystal's_ionisation_energy_from_the_bare_film_as_the_faces'_mean": {"r²SCAN+rVV10": -0.43, "one-shot HSE06": -0.43, "methods_agree_on_the_sign": "yes"}}, "r²SCAN+rVV10_structure": {"about": "Coordinations are Hoppe's effective ones, with their weighted bond lengths. An anion's charge is Bader's, with its hydrogens'. A face's anions are those down to 1.2 Å under its outer layer of cations.", "space_group_within_0.05_A": "P1", "its_cut_leaves_two_like_faces": true, "the_crystal": {"coordination": 6.0, "bond_A": 1.887, "bader_charge_e": 2.59, "anions": ["8 O on 3 cations at 1.89 Å, -1.30 e"]}, "layers_of_cations_from_the_top": {"coordination": [4.2, 5.9, 6.0, 6.0, 5.9, 4.2], "bond_A": [1.802, 1.881, 1.888, 1.888, 1.881, 1.802], "bader_charge_e": [2.41, 2.58, 2.59, 2.59, 2.58, 2.41]}, "spacings_between_them_A": [2.507, 2.417, 2.407, 2.417, 2.507], "their_changes_from_the_crystal's_percent": [4.2, 0.4, 0.0, 0.4, 4.1], "each_face's_anions_and_any_foreign_ones_inside": {"top": ["1 NH on 2 cations at 1.81 Å, -1.02 e", "1 NH on 3 cations at 1.95 Å, -1.02 e", "5 O on 2 cations at 1.76 Å, -1.26 e", "1 O on 3 cations at 1.93 Å, -1.28 e"], "bottom": ["1 NH on 2 cations at 1.81 Å, -1.02 e", "1 NH on 3 cations at 1.95 Å, -1.02 e", "5 O on 2 cations at 1.76 Å, -1.26 e", "1 O on 3 cations at 1.93 Å, -1.28 e"]}, "cell_A": [[8.808, 0.0, 0.0], [0.0, 5.259, 0.0], [0.0, 0.0, 29.6]], "fractional_positions": {"H": "0.0534 0.1705 0.7628; 0.7561 0.2304 0.7036; 0.5067 0.7488 0.2963; 0.8038 0.8099 0.2372", "O": "0.3479 0.8876 0.7614; 0.4371 0.3813 0.7591; 0.6555 0.7426 0.7336; 0.9199 0.6281 0.6785; 0.3884 0.6702 0.6763; 0.3620 0.1700 0.6760; 0.0990 0.9864 0.6481; 0.6496 0.4916 0.6476; 0.1384 0.4484 0.6462; 0.6076 0.9542 0.6444; 0.8493 0.9041 0.5984; 0.8998 0.4058 0.5974; 0.3472 0.8997 0.5963; 0.4016 0.3997 0.5962; 0.0998 0.6744 0.5658; 0.1541 0.1739 0.5658; 0.5949 0.6738 0.5653; 0.6508 0.1757 0.5651; 0.9013 0.1007 0.5167; 0.8473 0.6020 0.5160; 0.3465 0.6052 0.5158; 0.4036 0.1058 0.5150; 0.0957 0.3727 0.4849; 0.1520 0.8733 0.4842; 0.6529 0.8786 0.4839; 0.5980 0.3783 0.4833; 0.4010 0.8028 0.4347; 0.3448 0.3046 0.4344; 0.8498 0.3057 0.4343; 0.9038 0.8058 0.4343; 0.0965 0.0801 0.4038; 0.1508 0.5787 0.4037; 0.6506 0.5743 0.4025; 0.6001 0.0748 0.4014; 0.3579 0.0245 0.3555; 0.8887 0.5316 0.3538; 0.3995 0.4872 0.3523; 0.8491 0.9938 0.3519; 0.1121 0.8095 0.3241; 0.1384 0.3089 0.3237; 0.6701 0.3514 0.3215; 0.4057 0.2367 0.2663; 0.1874 0.5987 0.2409; 0.0981 0.0922 0.2385", "N": "0.1107 0.2616 0.7379; 0.8249 0.1313 0.6820; 0.5752 0.8480 0.3179; 0.8610 0.7185 0.2621", "Ge": "0.3103 0.1712 0.7325; 0.4582 0.6700 0.7311; 0.0189 0.2603 0.6838; 0.7397 0.7777 0.6806; 0.2620 0.1850 0.6232; 0.4869 0.6855 0.6232; 0.0094 0.7048 0.6218; 0.7405 0.2118 0.6210; 0.0000 0.3853 0.5416; 0.7483 0.8834 0.5415; 0.2503 0.8952 0.5399; 0.5003 0.3934 0.5395; 0.9982 0.0855 0.4604; 0.2488 0.5838 0.4601; 0.7511 0.5957 0.4587; 0.5001 0.0942 0.4580; 0.4907 0.7663 0.3789; 0.7596 0.2761 0.3782; 0.0120 0.7954 0.3768; 0.2369 0.2923 0.3767; 0.4899 0.2016 0.3193; 0.7693 0.7201 0.3162; 0.2084 0.3097 0.2688; 0.0606 0.8088 0.2675"}}, "run_times": ["a crystal's r²SCAN+rVV10 relaxation in VASP, with steps from PET-MAD (6 atoms): 347 s on 16 vCPUs (AMD EPYC).", "a search of the faces with the learned potential PET-MAD, 6 runs (36 to 76 atoms): 97 to 676 s each on 16 vCPUs (AMD EPYC, Intel Xeon).", "a film's r²SCAN+rVV10 relaxation in VASP, with steps from PET-MAD, 3 runs (36 atoms): 451 to 1,092 s each on 16 vCPUs (Intel Xeon).", "a film's r²SCAN+rVV10 relaxation in VASP, with steps from PET-MAD, 7 runs (76 atoms): 774 to 2,264 s each on 32 vCPUs (AMD EPYC, Intel Xeon).", "relaxations with the learned potential PET-MAD, 4 runs (36 to 76 atoms): 26 to 54 s each on 8 vCPUs (AMD EPYC, Intel Xeon).", "a film's single points in VASP, in r²SCAN+rVV10, r²SCAN, PBEsol and the LDA, with Bader's charges by critic2 (76 atoms): 1,960 s on 32 vCPUs (AMD EPYC).", "a film's one-shot HSE06 single point in VASP, after one in r²SCAN+rVV10 (76 atoms): 3,923 s on 32 vCPUs (AMD EPYC).", "a crystal's single points in VASP, in r²SCAN+rVV10, r²SCAN, PBEsol and the LDA, with Bader's charges by critic2, 2 runs (6 to 12 atoms): 152 to 303 s each on 8 vCPUs (AMD EPYC, Intel Xeon).", "a crystal's one-shot HSE06 single point in VASP, after one in r²SCAN+rVV10, 3 runs (6 to 12 atoms): 217 to 763 s each on 16 vCPUs (AMD EPYC, Intel Xeon).", "a crystal's single points in VASP, in r²SCAN+rVV10, r²SCAN, PBEsol and the LDA, with Bader's charges by critic2 (6 atoms): 267 s on 16 vCPUs (AMD EPYC).", "a film's single points in VASP, in r²SCAN+rVV10, r²SCAN, PBEsol and the LDA, with Bader's charges by critic2 (36 atoms): 723 s on 16 vCPUs (Intel Xeon).", "a film's one-shot HSE06 single point in VASP, after one in r²SCAN+rVV10 (36 atoms): 1,632 s on 16 vCPUs (AMD EPYC).", "a molecule's r²SCAN+rVV10 relaxation in VASP, and its single points in the other functionals, 2 runs (3 to 4 atoms): 344 to 457 s each on 16 vCPUs (AMD EPYC, Intel Xeon)."]}